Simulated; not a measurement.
{"formula": "Al2GeTe4", "space_group": "I-4", "property": "infrared spectrum", "method": {"name": "r²SCAN+rVV10, from the harmonic vibrations at Γ and the Born charges, with the response to a field in r²SCAN", "program": "dft", "known_error": "In our tests of r²SCAN on 200 measured infrared and Raman lines of 41 crystals, half of the frequencies were within 1.6% and nine in ten within 7%, soft ones worst, but no intensity was compared with a measurement."}, "notes": ["By symmetry, the optical modes are 3A, seen in Raman spectra alone; and 5B + 5E, seen in both Raman and infrared spectra.", "Only a few kinds of bond are examined in naming a mode's motion, so it may also stretch others.", "The lines are at their harmonic, transverse frequencies. Stability away from Γ wasn't calculated. Intensities are areas, averaged over directions and for a mole of the formula as it's written. A relative one has the largest as 100, and is null where symmetry forbids the line. Brackets give the direction of the field that is absorbed. Only the main shares of the kinetic energy are given.", "The values leave out spin–orbit coupling.", "The remaining notes are on the crystal's structure and ground state.", "Without spin–orbit coupling, a narrow gap in r²SCAN+rVV10 of a compound of Sb, Te, Hg or Tl can be too wide as well as too narrow."], "caution": "Some of these results are doubtful; see the notes after them.", "structure": {"cell": {"a": 6.385, "c": 11.414}, "sites": [["Al", "2a", 0, 0, 0], ["Al", "2c", 0, 0.5, 0.25], ["Ge", "2b", 0, 0, 0.5], ["Te", "8g", 0.2257, 0.2365, 0.8604]], "relaxed_in": "r²SCAN+rVV10", "starting_structure": "a calculated one from the Open Quantum Materials Database"}, "values": {"infrared_active_lines": 10, "strongest_line_cm-1": 316, "its_intensity_km_per_mol": 572, "total_intensity_km_per_mol": 1892, "highest_polar_longitudinal_frequency_cm-1": 329, "lines": [{"frequency_cm-1": 45, "symmetry": "E (⊥ c)", "relative_intensity": 3, "raman_active": true, "kinetic_energy": "Te 90%"}, {"frequency_cm-1": 69, "symmetry": "B (∥ c)", "relative_intensity": 0, "raman_active": true, "kinetic_energy": "Te 70%, Ge 22%"}, {"frequency_cm-1": 82, "symmetry": "E (⊥ c)", "relative_intensity": 2, "raman_active": true, "kinetic_energy": "Te 85%"}, {"frequency_cm-1": 91, "symmetry": "B (∥ c)", "relative_intensity": 1, "raman_active": true, "kinetic_energy": "Te 89%"}, {"frequency_cm-1": 92, "symmetry": "A", "relative_intensity": null, "raman_active": true, "kinetic_energy": "Te 100%"}, {"frequency_cm-1": 119, "symmetry": "A", "relative_intensity": null, "raman_active": true, "kinetic_energy": "Te 100%"}, {"frequency_cm-1": 144, "symmetry": "A", "relative_intensity": null, "raman_active": true, "kinetic_energy": "Te 100%"}, {"frequency_cm-1": 145, "symmetry": "E (⊥ c)", "relative_intensity": 50, "raman_active": true, "kinetic_energy": "Ge 77%, Te 23%"}, {"frequency_cm-1": 165, "symmetry": "B (∥ c)", "relative_intensity": 10, "raman_active": true, "kinetic_energy": "Ge 62%, Te 38%"}, {"frequency_cm-1": 253, "symmetry": "B (∥ c)", "relative_intensity": 66, "raman_active": true, "kinetic_energy": "Al 84%, Te 16%", "motion": "stretches Al–Te"}, {"frequency_cm-1": 286, "symmetry": "E (⊥ c)", "relative_intensity": 89, "raman_active": true, "kinetic_energy": "Al 85%", "motion": "stretches Al–Te"}, {"frequency_cm-1": 303, "symmetry": "B (∥ c)", "relative_intensity": 8, "raman_active": true, "kinetic_energy": "Al 92%", "motion": "stretches Al–Te"}, {"frequency_cm-1": 316, "symmetry": "E (⊥ c)", "relative_intensity": 100, "raman_active": true, "kinetic_energy": "Al 91%", "motion": "stretches Al–Te"}]}, "ground_state": {"method": "r²SCAN+rVV10", "program": "dft", "energy_above_hull_meV_per_atom": 98, "magnetic_order": "none"}, "notes_on_the_results": {"notes": ["The second strongest line, at 286 cm⁻¹, is 89% as strong as the strongest, so a small error could make them change places.", "The Born charges, as means over directions and each element's atoms, are 2.42 for Al, 2.12 for Ge and −1.74 for Te. A line's dipole needn't follow from the mean Born charges, since their principal values run from 1.68 to 2.83 for Al, from 1.28 to 2.54 for Ge and from −2.93 to −0.49 for Te.", "In this method a strain lowers the structure's energy, so it is mechanically unstable, and these values are for it undistorted."]}, "run_times": {"this_property": ["r²SCAN+rVV10 finite-difference Γ-point phonons with their ground state (7 atoms, 75 k-points): 23 s on 16 vCPUs (AMD EPYC).", "r²SCAN DFPT permittivity and Born charges with their ground state (7 atoms, 75 k-points, further k-points of its own for the field's response): 19 s on 16 vCPUs (Intel Xeon).", "Together these used 11 vCPU-minutes."]}}